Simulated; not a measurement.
{"formula": "Hf3CuAu2Al3", "space_group": "P-62m", "property": "Mössbauer parameters", "of": {"nucleus": "197Au"}, "method": {"name": "r²SCAN", "program": "dft", "known_error": "Those of linear gold(I) were 11 to 38% too small, and those of square-planar gold(III) up to 1.9 mm/s off, most of all where the measured one is near zero."}, "notes": ["Spin–orbit coupling is left out, which can move the gradients at and beside Hf and Au. In our tests it moved some heavy elements' by next to nothing, and Bi's in Bi₂Se₃ by over half.", "The line was fitted to shifts from −1.47 to +2.45 mm/s, so one outside that range may be further off."], "structure": {"cell": {"a": 6.735, "c": 4.012}, "sites": [["Hf", "3f", 0.4088, 0, 0], ["Cu", "1a", 0, 0, 0], ["Au", "2d", "1/3", "2/3", 0.5], ["Al", "3g", 0.7606, 0, 0.5]], "relaxed_in": "r²SCAN", "starting_structure": "a calculated one from the Open Quantum Materials Database"}, "values": {"sites": {"Au": {"isomer_shift_mm_per_s": null, "quadrupole_splitting_mm_per_s": -2.51, "Vzz_1e21_V_per_m2": -23.6, "asymmetry": 0, "Vzz_axis": "along c"}}}, "ground_state": {"method": "r²SCAN", "program": "dft", "energy_above_hull_meV_per_atom": 12, "magnetic_order": "none"}, "notes_on_the_results": {"notes": ["The parameters are for atoms at rest. Velocities are for the γ ray of 77.3 keV. The splitting has the sign of eQVzz, for the ground level's tabulated quadrupole moment Q of +547 mb (Stone, IAEA, INDC(NDS)-0833, 2021).", "At Au the isomer shift comes out as +5.81 mm/s.", "By Löwdin's projections in the DFT code, Au's d orbitals hold 9.43 electrons, and dxy + dx²−y² − (dxz + dyz)/2 − dz² is +0.01, with z along the axis of Vzz. These counts move charge from anions to cations, so they compare only between sites with like neighbours, and to about 0.03 electron. A positive imbalance makes Vzz more positive, but uneven p orbitals, which aren't counted, often outweigh it.", "The isomer shift is against a source in Pt, from the density at the nucleus by a straight line that is fitted to the measured shifts of 12 sites. It misses those by nearly a fifth of their range, so the shift isn't given as a value."]}, "run_times": {"this_property": ["r²SCAN single point with electric field gradients (9 atoms, 2,880 k-points): 56 s on 4 vCPUs (Intel Xeon).", "r²SCAN single point with electric field gradients on a coarser k-mesh as a check (9 atoms, 1,600 k-points): 65 s on 4 vCPUs (Intel Xeon).", "r²SCAN single point (9 atoms, 768 k-points): 41 s on 4 vCPUs (AMD EPYC).", "Together these used 11 vCPU-minutes."]}}